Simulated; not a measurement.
{"title": "SiH₂CH₃* → SiH* + CH₄(g), at the two atoms of one dimer (Ge–SiH₂CH₃ and Ge–H) on otherwise H-covered Ge(001)-2×1", "sort": "elimination from an adsorbed fragment", "process": "epitaxy on Ge from the vapour, or its doping, pretreatment or contamination", "equation": "SiH₂CH₃* → SiH* + CH₄(g)", "surface": "H-covered Ge(001)-2×1: rows of dimers, eight to a cell. Each dangling bond bears H, except at the reacting site. The site is the two atoms of one dimer (Ge and Ge), of which the first bears SiH₂CH₃ and the second H. In the equation, * marks a group on the surface.", "series": [{"series": "elimination from an adsorbed fragment, as the reaction changes (crystal: Ge; face: (001)-2×1; cover of the other sites: H; site: the two atoms of one dimer)", "what_changes": "the reaction", "here": "SiH₂CH₃* → SiH* + CH₄(g), at the two atoms of one dimer (Ge–SiH₂CH₃ and Ge–H)"}, {"series": "elimination from an adsorbed fragment, as the crystal changes (reaction: SiH₂CH₃* → SiH* + CH₄(g); face: (001)-2×1; cover of the other sites: H; site: the two atoms of one dimer)", "what_changes": "the crystal", "here": "Ge, at the two atoms of one dimer (Ge–SiH₂CH₃ and Ge–H)"}, {"series": "elimination from an adsorbed fragment, as the face changes (reaction: SiH₂CH₃* → SiH* + CH₄(g); crystal: Ge; cover of the other sites: H)", "what_changes": "the face", "here": "(001)-2×1, at the two atoms of one dimer (Ge–SiH₂CH₃ and Ge–H)"}], "method": {"slab": "The slab has 7 atomic layers, and was built at the bulk's r²SCAN+rVV10 lattice constants. Its lowest two layers are held, as is the underside's ending of H. The top's reconstruction and cover were chosen, and weren't tested against others. For this record DFT relaxed all but the 64 held atoms of the slab's 166 (Ge₁₁₂SiCH₅₂), in a periodic cell of 16.00 by 16.00 Å at 90° (2.56 nm²) that is 27.5 Å high.", "dft": "Plane-wave PAW DFT in our DFT code, with a cutoff of 510 eV (around which the plane waves fade out), the single k-point (0.25, 0.25), Gaussian smearing of 0.02 eV and a dipole correction. Each gas is one molecule in a box, at the same cutoff. Structures were converged on r²SCAN+rVV10's own forces, to 0.03 eV/Å unless a doubt says otherwise, by our optimiser, in which a learned potential only chooses the next point. Each energy is then a single point with a search for lower electronic states, magnetic ones included. The values in HSE06-D3(BJ), rev-vdW-DF2, RPBE and ωB97M-V are such single points on r²SCAN+rVV10's structures, and not those methods' own minima or saddles. RPBE has no dispersion term, so can put a state that dispersion binds, as it does a large adsorbed molecule, far too high.", "search": "Paths were searched with the potential PET-MAD (PET-MAD-S 1.6, learned from r²SCAN without spin), with D3(BJ) added. From 1 choice of reacting atoms it relaxed 112 poses with the bonds half made, tried to climb from 16 of them to saddles, and drove the bonds from 10 other starts, and found 8 paths, repeats included. 2 of the lowest paths were then tried in DFT. The record gives one that runs downhill from the gas if there is one, and otherwise the lowest, preferring those without side reactions. Each saddle has a negative curvature in DFT, and was followed down on both sides. A lower path, or another reaction altogether, may exist.", "clusters": "A value “on a cluster” is the slab's in ωB97M-V, plus the named method's less ωB97M-V's on CH14Ge4Si, which is cut from each structure around the reacting atoms, with H on its 8 cut bonds. A gas is its own cluster. Those runs are our DFT code's, all-electron and scalar-relativistic, with the functionals in x2c-TZVPPall with added diffuse functions, and with no counterpoise correction. CCSD(T) is on restricted Hartree–Fock orbitals, with a frozen core and frozen natural orbitals, in x2c-TZVPPall, and MP2 adds the step to x2c-QZVPPall with diffuse functions, without extrapolating. Whatever the cluster leaves out, such as most of a molecule's binding by dispersion, stays the hybrid's. As a test of the cut, the change from r²SCAN+rVV10 to ωB97M-V in the barrier differs by 0.00 eV between cluster and slab, or 0% of that value.", "zero_point_terms": "They are harmonic, from the vibrations of 10 atoms at and around the reacting bonds, with all the others held. Each is for r²SCAN+rVV10's own states, and needn't suit a method whose value is between others.", "warnings": "The optimiser's points go through the program's interface for dynamics, which can warn of a trajectory's energy whenever the search jumps to an unrelated structure. A real change of electronic state at a given structure shows against its single point, and is then listed as a doubt."}, "known_errors": ["This sort of step hasn't been checked against measurements. Where 17 of our saddles' energies from the gas were set against experiments, mostly for small molecules on silicon and metals, r²SCAN+rVV10 was off by 0.38 eV on average (70% of their mean size), and too low in 16. On the same structures the error was 0.30 eV (55%) in rev-vdW-DF2, 0.28 eV (51%) in RPBE.", "In 94 random steps of this kind, a second search with two to four times the tries found a path more than 0.1 eV lower, or one with no barrier, in 6, where barriers averaged 1.0 eV. Six slower ones hadn't ended, and neither search can find a mechanism that wasn't among its routes.", "On our structures, mostly of non-metals, VASP's single points repeated 133 of r²SCAN+rVV10's barriers to 0.008 eV on average (1% of their mean size), and 159 reaction energies to 0.012 eV (1%). A finer k-mesh moved such values by under 0.01 eV on average (under 1%), and by 0.17 eV at most.", "Energies are electronic ones, extrapolated to no smearing, with no zero-point, thermal or entropy terms and no spin–orbit coupling. They hold for this slab and coverage, and the slab's size wasn't varied for this case."], "reacting_bonds": {"site_and_mechanism": "the group's CH₃ leaves with one of its own H atoms", "bonds_to_form": ["C161–H165"], "bonds_to_break": ["Si160–C161", "Si160–H165"]}, "outcome": "One saddle was found on the path.", "values": [{"quantity": "barrier", "definition": "The energy of the saddle less that of the path's start. In RPBE, another of the path's saddles or minima gives a larger value, which is the one given.", "eV": {"r²SCAN+rVV10": 2.76, "CCSD(T) on a cluster": 2.91, "HSE06-D3(BJ)": 2.84, "rev-vdW-DF2": 2.61, "RPBE": 2.79, "ωB97M-V": 2.94}, "agreement": "The slab's 4 methods with dispersion span 0.33 eV, or 12% of r²SCAN+rVV10's value.", "zero_point_term_to_add_eV": {"r²SCAN+rVV10": -0.07}}, {"quantity": "reverse barrier", "definition": "The energy of the saddle less that of the path's end.", "eV": {"r²SCAN+rVV10": 1.13, "CCSD(T) on a cluster": 1.24, "HSE06-D3(BJ)": 1.25, "rev-vdW-DF2": 1.2, "RPBE": 1.29, "ωB97M-V": 1.26}, "agreement": "The slab's 4 methods with dispersion span 0.13 eV, or 12% of r²SCAN+rVV10's value.", "zero_point_term_to_add_eV": {"r²SCAN+rVV10": -0.06}}, {"quantity": "reaction energy", "definition": "The energy of the products apart less that of the surface before the step. It's negative where the step releases energy. The surface after was relaxed from this path's end, and may not be in its lowest form.", "eV": {"r²SCAN+rVV10": 1.77, "CCSD(T) on a cluster": 1.84, "HSE06-D3(BJ)": 1.76, "rev-vdW-DF2": 1.54, "RPBE": 1.37, "ωB97M-V": 1.84}, "agreement": "The slab's 4 methods with dispersion agree on the sign, and span 0.30 eV, or 17% of r²SCAN+rVV10's value. RPBE, without dispersion, has the same sign as r²SCAN+rVV10.", "zero_point_term_to_add_eV": {"r²SCAN+rVV10": -0.04}}, {"quantity": "reaction energy before anything leaves", "definition": "The energy of the path's end less that of the surface before the step.", "eV": {"r²SCAN+rVV10": 1.61, "CCSD(T) on a cluster": 1.63, "HSE06-D3(BJ)": 1.55, "rev-vdW-DF2": 1.4, "RPBE": 1.51, "ωB97M-V": 1.64}, "agreement": "The slab's 4 methods with dispersion agree on the sign, and span 0.24 eV, or 15% of r²SCAN+rVV10's value. RPBE, without dispersion, has the same sign as r²SCAN+rVV10.", "zero_point_term_to_add_eV": {"r²SCAN+rVV10": -0.01}}, {"quantity": "desorption energy of what leaves", "definition": "The energy of the products apart less that of the path's end. It includes the surface's relaxation afterwards, and no barrier to it was searched for.", "eV": {"r²SCAN+rVV10": 0.16, "CCSD(T) on a cluster": 0.2, "HSE06-D3(BJ)": 0.21, "rev-vdW-DF2": 0.14, "RPBE": -0.14, "ωB97M-V": 0.2}, "agreement": "The slab's 4 methods with dispersion agree on the sign, and span 0.07 eV, or 44% of r²SCAN+rVV10's value. RPBE, without dispersion, has the opposite sign to r²SCAN+rVV10.", "zero_point_term_to_add_eV": {"r²SCAN+rVV10": -0.03}}], "rate_constants": {"about": "log₁₀ of rates in s⁻¹ over one saddle at one site, by harmonic transition-state theory. Each takes its method's energies, and r²SCAN+rVV10's quantum vibrations of the atoms that the zero-point terms cover, with those under 50 cm⁻¹ raised to that. The spread is that of the methods with dispersion. It isn't the whole error, since tunnelling, other paths, anharmonic motion and the other atoms' entropy are left out. None is given where a barrier is too low for the theory, or from a molecule that the method binds by under 3kT. They haven't been checked against measurements, and aren't rates of growth or etching.", "tables": [{"of": "From the path's start over the saddle. In RPBE another saddle or minimum gives a larger rise, so there the step is probably slower.", "rates": [{"celsius": 300, "log10_per_second": {"r²SCAN+rVV10": -10.8, "CCSD(T) on a cluster": -12.1, "HSE06-D3(BJ)": -11.5, "rev-vdW-DF2": -9.5, "RPBE": -10.4, "ωB97M-V": -12.4}, "spread_in_decades": 2.9}, {"celsius": 400, "log10_per_second": {"r²SCAN+rVV10": -7.3, "CCSD(T) on a cluster": -8.4, "HSE06-D3(BJ)": -7.8, "rev-vdW-DF2": -6.1, "RPBE": -6.9, "ωB97M-V": -8.6}, "spread_in_decades": 2.5}, {"celsius": 500, "log10_per_second": {"r²SCAN+rVV10": -4.6, "CCSD(T) on a cluster": -5.6, "HSE06-D3(BJ)": -5.1, "rev-vdW-DF2": -3.6, "RPBE": -4.3, "ωB97M-V": -5.8}, "spread_in_decades": 2.2}]}, {"of": "Backwards from the path's end over the saddle. The molecule can desorb instead, so this doesn't rank gases by how readily they react.", "rates": [{"celsius": 300, "log10_per_second": {"r²SCAN+rVV10": null, "CCSD(T) on a cluster": 0.9, "HSE06-D3(BJ)": 0.8, "rev-vdW-DF2": null, "RPBE": null, "ωB97M-V": 0.7}}]}]}, "states": {"about": "All of these are r²SCAN+rVV10's, unless a key names another method. An atom's number is its place in the cell, and a bonded neighbour is any atom within about 1.3 times the sum of the covalent radii, which at a saddle can be a mere contact. Energies count from the surface before the step, with any arriving gas far away. An imaginary wavenumber is from DFT's curvature along a direction that the optimiser's model gave, so its size is a lower limit. Stiff vibrations are the harmonic ones above 1300 cm⁻¹, of the atoms around the reacting bonds alone. Bader's charges are left out where their basins were doubtful, and on a slab with covalent bonds between like atoms, where their signs can mislead. Löwdin's are on another scale, and are too positive by the electrons that their orbitals miss, as their mean shows. A slab's gap and edges are those of the whole thin slab at its k-points, surface states and underside included, so they aren't the material's own. Those points omit Γ, so they can overstate even the slab's gap, and serve only to compare states. Where a molecule has no bound empty level, its LUMO is a state of its box. The dipole is the whole cell's, and is positive where its positive end is on top.", "in_order": [{"state": "the surface before the step", "is": "a minimum", "energy_eV": 0.0, "lengths_Å": {"C161–H165": 2.77, "Si160–C161": 1.87, "Si160–H165": 1.49}, "stiff_vibrations_per_cm": [1449, 1451, 2041, 2184, 2190, 3030, 3109, 3113], "bonded_neighbours_Å": {"Si160": "H165 1.49, H166 1.49, C161 1.87, Ge11 2.39", "C161": "H164 1.09, H163 1.09, H162 1.09, Si160 1.87", "H165": "Si160 1.49"}, "loewdin_charges_e": {"Si160": 0.63, "C161": -0.75, "H165": -0.08, "mean of all atoms": 0.03}, "gap_eV": {"r²SCAN+rVV10": 1.77, "HSE06-D3(BJ)": 2.16}, "band_edges_from_the_vacuum_eV": {"r²SCAN+rVV10": {"highest_filled": -5.0, "lowest_empty": -3.23}, "HSE06-D3(BJ)": {"highest_filled": -5.18, "lowest_empty": -3.01}}, "dipole_e_Å": 0.36}, {"state": "the path's start", "is": "a minimum", "energy_eV": -0.02, "lengths_Å": {"C161–H165": 2.77, "Si160–C161": 1.87, "Si160–H165": 1.49}, "stiff_vibrations_per_cm": [1444, 1449, 2047, 2185, 2196, 3025, 3098, 3114], "bonded_neighbours_Å": {"Si160": "H166 1.49, H165 1.49, C161 1.87, Ge11 2.39", "C161": "H163 1.09, H162 1.09, H164 1.09, Si160 1.87", "H165": "Si160 1.49"}, "loewdin_charges_e": {"Si160": 0.63, "C161": -0.74, "H165": -0.09, "mean of all atoms": 0.03}, "gap_eV": {"r²SCAN+rVV10": 1.77, "HSE06-D3(BJ)": 2.16}, "dipole_e_Å": 0.28}, {"state": "the saddle", "is": "a saddle", "energy_eV": 2.74, "lengths_Å": {"C161–H165": 1.52, "Si160–C161": 2.26, "Si160–H165": 1.52}, "angles_deg": {"Si160–C161–H165": 42, "Si160–H165–C161": 96}, "imaginary_wavenumber_per_cm": 1176, "stiff_vibrations_per_cm": [1428, 1447, 2042, 2114, 2166, 3045, 3145, 3184], "bonded_neighbours_Å": {"Si160": "H166 1.49, H165 1.52, C161 2.26, Ge11 2.37", "C161": "H163 1.09, H164 1.09, H162 1.09, Si160 2.26", "H165": "Si160 1.52"}, "loewdin_charges_e": {"Si160": 0.2, "C161": -0.55, "H165": 0.11, "mean of all atoms": 0.03}, "gap_eV": {"r²SCAN+rVV10": 1.78, "HSE06-D3(BJ)": 2.17}, "dipole_e_Å": 0.2}, {"state": "the path's end", "is": "a minimum", "energy_eV": 1.61, "lengths_Å": {"C161–H165": 1.09, "Si160–C161": 4.02, "Si160–H165": 3.69}, "bonded_neighbours_Å": {"Si160": "H166 1.53, H159 1.75, Ge11 2.43, Ge12 2.77", "C161": "H165 1.09, H162 1.09, H163 1.09, H164 1.09", "H165": "C161 1.09"}, "loewdin_charges_e": {"Si160": 0.1, "C161": -0.64, "H165": 0.2, "mean of all atoms": 0.03}, "gap_eV": {"r²SCAN+rVV10": 1.7, "HSE06-D3(BJ)": 2.1}, "dipole_e_Å": 0.09, "other_bonds_since_the_reactants": "Ge12–Si160 and H159–Si160 formed"}, {"state": "the surface after the step", "is": "a minimum", "stiff_vibrations_per_cm": [1375, 2006], "bonded_neighbours_Å": {"Si160": "H166 1.53, H159 1.75, Ge11 2.44, Ge12 2.76"}, "loewdin_charges_e": {"Si160": 0.11, "mean of all atoms": 0.03}, "gap_eV": {"r²SCAN+rVV10": 1.71, "HSE06-D3(BJ)": 2.11}, "band_edges_from_the_vacuum_eV": {"r²SCAN+rVV10": {"highest_filled": -5.12, "lowest_empty": -3.41}, "HSE06-D3(BJ)": {"highest_filled": -5.31, "lowest_empty": -3.2}}, "dipole_e_Å": 0.07, "other_bonds_since_the_reactants": "Ge12–Si160 and H159–Si160 formed"}, {"state": "the leaving gas", "is": "a molecule of CH₄", "lengths_Å": {"C161–H165": 1.09}, "bonded_neighbours_Å": {"C161": "H163 1.09, H165 1.09, H162 1.09, H164 1.09", "H165": "C161 1.09"}, "loewdin_charges_e": {"C161": -0.65, "H165": 0.21, "mean of all atoms": 0.04}, "homo_lumo_gap_eV": {"r²SCAN+rVV10": 9.74, "HSE06-D3(BJ)": 10.18}}]}, "structures": {"about": "Positions in Å of the reacting groups and the atoms that hold them, with the vacuum along +z. The slab is periodic in its plane, so two bonded atoms may be printed a cell apart. The minima and saddles are r²SCAN+rVV10's.", "the path's start": "Ge11 8.73 8.00 15.38; Ge12 11.23 8.00 15.34; H159 11.78 8.00 16.78; Si160 7.70 7.94 17.54; C161 6.51 9.37 17.75; H162 5.92 9.24 18.66; H163 7.05 10.31 17.83; H164 5.83 9.44 16.91; H165 6.98 6.64 17.64; H166 8.75 7.96 18.60", "the saddle": "Ge11 8.76 8.01 15.38; Ge12 11.26 7.99 15.32; H159 11.81 8.00 16.76; Si160 8.18 7.99 17.68; C161 6.37 9.27 17.25; H162 5.62 9.43 18.02; H163 6.91 10.19 17.06; H164 5.92 8.86 16.35; H165 6.70 8.00 18.02; H166 8.85 9.16 18.33", "the path's end": "Ge11 8.64 7.99 15.40; Ge12 11.12 8.01 15.11; H159 11.37 7.83 16.79; Si160 9.80 7.94 17.54; C161 6.16 9.63 17.78; H162 5.33 10.01 18.37; H163 7.10 10.01 18.17; H164 6.05 9.96 16.74; H165 6.17 8.54 17.81; H166 9.91 9.46 17.47"}, "run_times": ["relaxations with the learned potential PET-MAD and D3(BJ) (166 atoms): 35 s on 8 vCPUs (Intel Xeon).", "search for the step's paths with the learned potential PET-MAD and D3(BJ) (166 atoms): 3,213 s on 16 vCPUs (AMD EPYC).", "r²SCAN+rVV10 relaxation in our DFT code, with the learned potential PET-MAD choosing the steps, 2 runs (161 to 166 atoms): 145 to 193 s each on 16 vCPUs (AMD EPYC).", "r²SCAN+rVV10 single point in our DFT code, with a search for lower electronic states, 6 runs (161 to 166 atoms): 294 to 1,054 s each on 16 vCPUs (AMD EPYC).", "r²SCAN+rVV10 search for saddles and their ends in our DFT code, with the learned potential PET-MAD choosing the steps (166 atoms): 3,219 s on 16 vCPUs (AMD EPYC).", "r²SCAN+rVV10 relaxation of a molecule in our DFT code, with the learned potential PET-MAD choosing the steps (5 atoms): 19 s on 8 vCPUs (AMD EPYC).", "r²SCAN+rVV10 single point of a molecule in our DFT code, with a search for lower electronic states (5 atoms): 23 s on 8 vCPUs (AMD EPYC).", "rev-vdW-DF2 single point of a molecule in our DFT code, with a search for lower electronic states (5 atoms): 17 s on 8 vCPUs (AMD EPYC).", "RPBE single point of a molecule in our DFT code, with a search for lower electronic states (5 atoms): 12 s on 8 vCPUs (AMD EPYC).", "HSE06-D3(BJ) single point of a molecule in our DFT code, with a search for lower electronic states (5 atoms): 18 s on 8 vCPUs (AMD EPYC).", "ωB97M-V single point of a molecule in our DFT code, with a search for lower electronic states (5 atoms): 49 s on 8 vCPUs (AMD EPYC).", "rev-vdW-DF2 single point in our DFT code, with a search for lower electronic states (166 atoms): 268 s on 16 vCPUs (AMD EPYC).", "RPBE single point in our DFT code, with a search for lower electronic states (166 atoms): 215 s on 16 vCPUs (AMD EPYC).", "HSE06-D3(BJ) single point in our DFT code, with a search for lower electronic states (166 atoms): 43 s on one H200.", "ωB97M-V single point in our DFT code, with a search for lower electronic states (166 atoms): 129 s on one H200.", "rev-vdW-DF2 single points on 4 structures in our DFT code, with a search for lower electronic states (166 atoms): 1,152 s on 16 vCPUs (AMD EPYC).", "RPBE single points on 4 structures in our DFT code, with a search for lower electronic states (166 atoms): 997 s on 16 vCPUs (AMD EPYC).", "HSE06-D3(BJ) single points on 4 structures in our DFT code, with a search for lower electronic states (166 atoms): 164 s on one H200.", "ωB97M-V single points on 4 structures in our DFT code, with a search for lower electronic states (166 atoms): 501 s on one H200.", "r²SCAN+rVV10 force constants by finite differences in our DFT code, 5 runs (161 to 166 atoms): 1,668 to 3,450 s each on 16 vCPUs (Intel Xeon).", "r²SCAN+rVV10 force constants by finite differences in our DFT code (5 atoms): 84 s on 8 vCPUs (AMD EPYC).", "single points of a molecule or a capped cluster in HSE06-D3(BJ), ωB97M-V, r²SCAN+rVV10, in a triple-zeta basis, in our DFT code, 6 runs (5 to 20 atoms): 5 to 25 s each on 8 vCPUs (AMD EPYC).", "CCSD(T) of a molecule or a capped cluster in a triple-zeta basis, with MP2 in a quadruple-zeta one, in our DFT code, 5 runs (15 to 20 atoms): 65 to 144 s each on 16 vCPUs (AMD EPYC).", "CCSD(T) of a molecule or a capped cluster in a triple-zeta basis, with MP2 in a quadruple-zeta one, in our DFT code (5 atoms): 8 s on 8 vCPUs (AMD EPYC)."]}